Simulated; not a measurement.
{"material": "amorphous Ga₀.₇Al₀.₃O₁.₅ on GaN", "family": "amorphous insulators on GaN and silicon carbide", "design": {"channel": "GaN", "host": "Ga", "guest": "Al", "share": 0.3, "nitrogen": 0}, "what": "one cell of amorphous Ga₀.₇Al₀.₃O₁.₅", "formula": "Al15Ga35O75", "method": "Quenched from the melt with the learned potential PET-MAD, which also gave the vibrations, and relaxed with its cell in r²SCAN (our DFT code). The gap with vibrations is from one snapshot, so its difference from the gap at rest is noisy. A gap is at Γ. It passes over one filled level for every 20 anions, and up to as many empty ones that are spread over fewer than ten atoms. The optical permittivity is from r²SCAN in VASP.", "check_against_measurements": {"summary": "Barriers for holes were compared with 18 photoemission values from three groups, mostly of simple oxides on GaN. A change of insulator within one group's values was 0.63 eV off, against 1.03 eV for predicting no change, but among the metal oxides alone it was hardly better than predicting no change. Barriers for electrons failed the same check (1.6 eV off, no better than no change), and oxynitrides, the interface's own dipole and the other properties are unchecked.", "properties": {"barrier for holes": {"bar": "missed, with an error in a change of 0.63 eV, where 0.5 was allowed and predicting no change gives 1.03", "least_change_taken_as_resolved": "0.65 eV"}}, "failed": {"barrier for electrons": "an error in a change of 1.63 eV, against a bar of 0.50 and 1.60 for predicting no change"}}, "known_limit": "Against 12 measured cases on GaN and SiC, ten of this method's conduction edges were within about 0.8 eV, as often high as low. MgO's was about 3 eV too low, and that of an oxide of Al and Ti 1.5 eV too high. So a change in the barrier for electrons between insulators was no better than predicting none.", "caveats": ["By our own rule, a cell is partly crystallised if its cations' strongest Bragg peak is over half a perfect crystal's. Glassy ones have 0.15 to 0.4 of it, and some lie between.", "The hybrid's gaps of these glasses can miss those of real films by about 2 eV either way. Silica's is 9.9 eV against a measured 8.9 (Afanas'ev and Stesmans, 2000), and MgO's barriers on GaN are 2.3 eV for holes and 0.1 for electrons, against a measured 1.2 and 2.8 (Supardan and colleagues, 2019)."], "quench_ps": 15.0, "partly_crystallised": false, "density_g_cm3": 4.338, "optical_permittivity_zz": 3.157, "gap_ev": {"r2scan": 2.748, "hse06": 3.894, "dielectric_dependent_pbe0": 5.307, "dielectric_dependent_pbe0_with_vibrations": 5.206}, "cations": {"Al": {"anions_around": 4.267, "median_bond_angstrom": 1.789}, "Ga": {"anions_around": 4.429, "median_bond_angstrom": 1.88}}, "largest_force_left_ev_angstrom": 0.026, "structure_from_learned_potential": {"lattice_angstrom": [[11.571, 0.0, 0.0], [0.0, 11.571, 0.0], [0.0, 0.0, 11.571]], "sites_fractional": [["Al", 0.4422, 0.943, 0.4053], ["O", 0.757, 0.3562, 0.6662], ["O", 0.4408, 0.6166, 0.4088], ["O", 0.8804, 0.4231, 0.3885], ["Ga", 0.6256, 0.1332, 0.469], ["O", 0.3099, 0.8617, 0.3946], ["O", 0.2663, 0.445, 0.6337], ["Al", 0.1483, 0.6588, 0.4577], ["O", 0.0028, 0.3681, 0.7787], ["Ga", 0.8816, 0.7761, 0.2529], ["Ga", 0.0678, 0.4001, 0.9269], ["O", 0.8629, 0.321, 0.1706], ["O", 0.132, 0.4627, 0.0928], ["Al", 0.0271, 0.4079, 0.4404], ["O", 0.2272, 0.2195, 0.6144], ["Ga", 0.1571, 0.1609, 0.0587], ["O", 0.9317, 0.9418, 0.547], ["O", 0.8272, 0.0455, 0.7097], ["O", 0.9805, 0.9394, 0.8144], ["O", 0.676, 0.9567, 0.9368], ["O", 0.0969, 0.0208, 0.0011], ["Ga", 0.9883, 0.6367, 0.752], ["O", 0.1065, 0.3245, 0.3347], ["Ga", 0.5088, 0.9815, 0.935], ["O", 0.8516, 0.1101, 0.9409], ["Ga", 0.7597, 0.9203, 0.0711], ["O", 0.0303, 0.2481, 0.985], ["O", 0.3519, 0.4433, 0.2399], ["Ga", 0.4584, 0.3317, 0.3177], ["O", 0.2499, 0.702, 0.5679], ["Al", 0.3427, 0.2664, 0.8717], ["Ga", 0.0246, 0.9688, 0.1437], ["O", 0.7061, 0.1948, 0.3451], ["Al", 0.9438, 0.7914, 0.524], ["Ga", 0.8065, 0.5636, 0.3729], ["O", 0.4228, 0.8525, 0.9811], ["Ga", 0.199, 0.6711, 0.9237], ["Ga", 0.8692, 0.2369, 0.0341], ["O", 0.6934, 0.5606, 0.0157], ["O", 0.2877, 0.157, 0.9609], ["Ga", 0.8264, 0.289, 0.3235], ["Ga", 0.2554, 0.4968, 0.7745], ["Ga", 0.0041, 0.0826, 0.8867], ["O", 0.4949, 0.0689, 0.0641], ["O", 0.2273, 0.367, 0.8686], ["Ga", 0.1927, 0.8113, 0.6822], ["O", 0.041, 0.7377, 0.6411], ["Al", 0.988, 0.0023, 0.6743], ["O", 0.9242, 0.1646, 0.3655], ["Ga", 0.2393, 0.072, 0.5639], ["O", 0.3857, 0.017, 0.5514], ["O", 0.7247, 0.0021, 0.4598], ["O", 0.1488, 0.959, 0.6346], ["O", 0.0628, 0.5433, 0.475], ["Ga", 0.3804, 0.7397, 0.4886], ["O", 0.3135, 0.7029, 0.1393], ["Ga", 0.7623, 0.9395, 0.6037], ["O", 0.4501, 0.0307, 0.7963], ["Al", 0.6052, 0.3001, 0.9197], ["O", 0.6226, 0.9703, 0.6843], ["O", 0.5916, 0.4275, 0.84], ["O", 0.1023, 0.7058, 0.0402], ["Al", 0.6662, 0.6481, 0.1395], ["O", 0.8043, 0.7779, 0.6095], ["Al", 0.7617, 0.6353, 0.6214], ["O", 0.0723, 0.7918, 0.4288], ["Ga", 0.1628, 0.7266, 0.1992], ["Al", 0.741, 0.0606, 0.8339], ["O", 0.1439, 0.8849, 0.2152], ["O", 0.503, 0.8372, 0.5099], ["O", 0.2221, 0.6397, 0.3232], ["O", 0.7186, 0.0278, 0.187], ["O", 0.5673, 0.7007, 0.8951], ["O", 0.0628, 0.1189, 0.1907], ["O", 0.9944, 0.328, 0.5658], ["O", 0.9274, 0.479, 0.0009], ["O", 0.1584, 0.7978, 0.8409], ["O", 0.4178, 0.2588, 0.7398], ["O", 0.1581, 0.0678, 0.4142], ["O", 0.5124, 0.4418, 0.5972], ["O", 0.5838, 0.4244, 0.3379], ["Ga", 0.4001, 0.2013, 0.0844], ["Ga", 0.8115, 0.0449, 0.3315], ["O", 0.0398, 0.1363, 0.7396], ["Ga", 0.5582, 0.0638, 0.216], ["Ga", 0.4283, 0.7444, 0.8548], ["Ga", 0.7886, 0.4489, 0.0862], ["O", 0.9958, 0.6666, 0.2176], ["O", 0.7327, 0.3199, 1.0], ["O", 0.8906, 0.5525, 0.6573], ["Ga", 0.1598, 0.9119, 0.3744], ["Ga", 0.439, 0.8042, 0.135], ["O", 0.5758, 0.1998, 0.5948], ["O", 0.3732, 0.8127, 0.7226], ["O", 0.6701, 0.5809, 0.7241], ["O", 0.5228, 0.6681, 0.179], ["O", 0.7629, 0.5543, 0.2185], ["O", 0.9169, 0.697, 0.8759], ["O", 0.9191, 0.8866, 0.0484], ["O", 0.3327, 0.6097, 0.8672], ["O", 0.4962, 0.2234, 0.2089], ["Al", 0.5273, 0.1453, 0.724], ["Ga", 0.3744, 0.3322, 0.5932], ["O", 0.9172, 0.932, 0.2731], ["O", 0.1118, 0.5574, 0.836], ["Ga", 0.9992, 0.8227, 0.9155], ["O", 0.7001, 0.5752, 0.4927], ["Al", 0.0734, 0.17, 0.3325], ["O", 0.8605, 0.7137, 0.3991], ["Ga", 0.0961, 0.2738, 0.6803], ["Al", 0.6314, 0.4295, 0.691], ["Ga", 0.0136, 0.5755, 0.0896], ["Al", 0.8969, 0.398, 0.6678], ["O", 0.7465, 0.7788, 0.1548], ["O", 0.3747, 0.294, 0.4423], ["O", 0.6337, 0.1739, 0.8358], ["O", 0.2559, 0.2413, 0.1596], ["O", 0.4792, 0.9113, 0.2431], ["Al", 0.6355, 0.5731, 0.8739], ["O", 0.4606, 0.2978, 0.9695], ["Ga", 0.5531, 0.5123, 0.4609], ["O", 0.5167, 0.0698, 0.373], ["Ga", 0.472, 0.9224, 0.6559], ["Ga", 0.2066, 0.3833, 0.2127], ["Ga", 0.3783, 0.6001, 0.2568]]}, "structure_after_r2scan": {"lattice_angstrom": [[11.453, 0.24, -0.005], [0.24, 11.784, -0.075], [-0.005, -0.075, 11.479]], "sites_fractional": [["Al", 0.4399, 0.939, 0.4042], ["O", 0.7627, 0.3568, 0.6717], ["O", 0.4455, 0.6143, 0.4033], ["O", 0.8785, 0.4251, 0.3907], ["Ga", 0.6164, 0.1319, 0.4679], ["O", 0.309, 0.8582, 0.3919], ["O", 0.2802, 0.4394, 0.6296], ["Al", 0.1488, 0.6568, 0.4542], ["O", 0.0041, 0.3669, 0.7835], ["Ga", 0.8832, 0.7834, 0.2564], ["Ga", 0.0696, 0.3967, 0.9322], ["O", 0.8546, 0.3224, 0.1743], ["O", 0.1326, 0.458, 0.0997], ["Al", 0.0278, 0.4091, 0.4411], ["O", 0.2239, 0.2113, 0.6199], ["Ga", 0.1593, 0.1605, 0.0624], ["O", 0.9256, 0.939, 0.549], ["O", 0.8188, 0.0376, 0.7171], ["O", 0.9841, 0.9396, 0.8177], ["O", 0.6759, 0.9585, 0.9384], ["O", 0.1053, 0.0215, 0.0032], ["Ga", 0.9885, 0.6383, 0.75], ["O", 0.108, 0.3212, 0.337], ["Ga", 0.5027, 0.9778, 0.936], ["O", 0.8555, 0.1086, 0.9511], ["Ga", 0.761, 0.9208, 0.0734], ["O", 0.031, 0.2483, 0.9878], ["O", 0.358, 0.4419, 0.236], ["Ga", 0.47, 0.3329, 0.3141], ["O", 0.2516, 0.6997, 0.5645], ["Al", 0.3433, 0.2665, 0.8711], ["Ga", 0.0273, 0.9714, 0.1432], ["O", 0.7017, 0.1962, 0.3497], ["Al", 0.9407, 0.7914, 0.5248], ["Ga", 0.8133, 0.5703, 0.3726], ["O", 0.4185, 0.8532, 0.9823], ["Ga", 0.1986, 0.6639, 0.9206], ["Ga", 0.8705, 0.2392, 0.037], ["O", 0.6934, 0.5628, 0.0148], ["O", 0.2865, 0.1626, 0.9591], ["Ga", 0.8139, 0.2959, 0.3293], ["Ga", 0.2587, 0.4922, 0.7699], ["Ga", 0.0093, 0.0795, 0.8889], ["O", 0.486, 0.0631, 0.067], ["O", 0.229, 0.3716, 0.8714], ["Ga", 0.1912, 0.8083, 0.6818], ["O", 0.0397, 0.7363, 0.6397], ["Al", 0.9817, 0.9988, 0.6767], ["O", 0.9202, 0.171, 0.3671], ["Ga", 0.2299, 0.0675, 0.5664], ["O", 0.3786, 0.0136, 0.5479], ["O", 0.7236, 0.0051, 0.4577], ["O", 0.1438, 0.9544, 0.6348], ["O", 0.0629, 0.5445, 0.464], ["Ga", 0.3816, 0.7376, 0.4837], ["O", 0.3151, 0.701, 0.1337], ["Ga", 0.7561, 0.9415, 0.6029], ["O", 0.4468, 0.0305, 0.798], ["Al", 0.605, 0.3035, 0.9151], ["O", 0.6078, 0.986, 0.6665], ["O", 0.5876, 0.432, 0.8396], ["O", 0.1013, 0.6965, 0.0393], ["Al", 0.6717, 0.6536, 0.1389], ["O", 0.7978, 0.7803, 0.6125], ["Al", 0.7589, 0.6399, 0.6229], ["O", 0.0708, 0.7908, 0.4281], ["Ga", 0.163, 0.7265, 0.196], ["Al", 0.7454, 0.0635, 0.848], ["O", 0.1443, 0.8823, 0.2143], ["O", 0.5014, 0.833, 0.5101], ["O", 0.2252, 0.6395, 0.3192], ["O", 0.7167, 0.0274, 0.1888], ["O", 0.5665, 0.7054, 0.8906], ["O", 0.0617, 0.1191, 0.1917], ["O", 0.9975, 0.3339, 0.5675], ["O", 0.9301, 0.4812, 0.0033], ["O", 0.1584, 0.7925, 0.8422], ["O", 0.4215, 0.2556, 0.7413], ["O", 0.1506, 0.0638, 0.4155], ["O", 0.5216, 0.443, 0.5918], ["O", 0.5979, 0.42, 0.3343], ["Ga", 0.4026, 0.2029, 0.0843], ["Ga", 0.8117, 0.0524, 0.3333], ["O", 0.0277, 0.1337, 0.739], ["Ga", 0.554, 0.0589, 0.2168], ["Ga", 0.4215, 0.7452, 0.8556], ["Ga", 0.7892, 0.4502, 0.0854], ["O", 0.9972, 0.671, 0.2198], ["O", 0.7365, 0.3251, 0.9918], ["O", 0.891, 0.5547, 0.6565], ["Ga", 0.1552, 0.9091, 0.3759], ["Ga", 0.4366, 0.8022, 0.1358], ["O", 0.5657, 0.206, 0.5924], ["O", 0.3679, 0.8153, 0.7225], ["O", 0.6705, 0.5804, 0.7245], ["O", 0.5262, 0.6689, 0.1792], ["O", 0.7701, 0.56, 0.2173], ["O", 0.9124, 0.7025, 0.8723], ["O", 0.923, 0.8894, 0.0486], ["O", 0.3368, 0.6076, 0.8617], ["O", 0.5051, 0.2222, 0.206], ["Al", 0.5323, 0.1353, 0.7208], ["Ga", 0.3963, 0.3285, 0.5912], ["O", 0.9188, 0.936, 0.2743], ["O", 0.1136, 0.5581, 0.8283], ["Ga", 0.9978, 0.8207, 0.9141], ["O", 0.7021, 0.5813, 0.4911], ["Al", 0.0705, 0.1715, 0.3343], ["O", 0.8588, 0.7192, 0.4006], ["Ga", 0.0904, 0.265, 0.6836], ["Al", 0.6355, 0.4333, 0.6917], ["Ga", 0.0148, 0.5738, 0.0955], ["Al", 0.8998, 0.4036, 0.6715], ["O", 0.7492, 0.7818, 0.154], ["O", 0.3836, 0.2979, 0.4373], ["O", 0.6346, 0.1733, 0.8366], ["O", 0.2587, 0.2377, 0.1649], ["O", 0.4787, 0.9075, 0.2434], ["Al", 0.6318, 0.5748, 0.8741], ["O", 0.4616, 0.297, 0.9703], ["Ga", 0.5614, 0.5122, 0.456], ["O", 0.5093, 0.0656, 0.3731], ["Ga", 0.4628, 0.9221, 0.6546], ["Ga", 0.2117, 0.3801, 0.2193], ["Ga", 0.3809, 0.5973, 0.2509]]}, "run_times": ["r²SCAN and HSE06 on the channel's crystal in our DFT code (4 atoms): 11 s on 16 vCPUs (Intel Xeon).", "melt, quench and vibrations of the glass with PET-MAD, 6 runs (125 atoms): 1,262 to 3,240 s each on 4 vCPUs (AMD EPYC, Intel Xeon).", "r²SCAN relaxation of the glass in our DFT code, 6 runs (125 atoms): 113 to 561 s each on 16 vCPUs (AMD EPYC, Intel Xeon).", "levels of the glass in our DFT code, once with HSE06 and twice with dielectric-dependent PBE0, 6 runs (125 atoms): 274 to 1,217 s each on 16 vCPUs (AMD EPYC, Intel Xeon).", "melt and quench of the insulator on the channel with PET-MAD, 10 runs (302 atoms): 738 to 2,242 s each on 16 vCPUs (AMD EPYC, Intel Xeon).", "r²SCAN relaxation of the stack in our DFT code, 10 runs (392 atoms): 345 to 750 s each on 16 vCPUs (AMD EPYC, Intel Xeon)."]}